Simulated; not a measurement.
{"material": "amorphous SiO₂/largely crystalline HfO₂ with an oxide layer of 50% Dy and 50% Mg", "family": "dipole layers between amorphous silica and largely crystalline hafnia", "design": {"dopant": "Mg", "codopant": "Dy", "share": 50}, "added_cations_1e14_per_cm2": {"Dy": 3.63, "Mg": 3.63}, "method": "Learned potentials made this structure. NEP89 quenched the two films, and PET-MAD relaxed them, and then, with every mass set to 25 u, melted the middle of the stack at 5000 K, held it at 3200 K for 4.5 ps, cooled it to 1400 K in 9 ps and then to 100 K, and relaxed it. r²SCAN in our DFT code at 500 eV (PAW, Γ point, dipole correction) then relaxed it for up to 12 steps, towards 0.12 eV/Å. Atoms tagged 0 stayed where the potentials put them, and those tagged 2 moved as one body. The undoped stacks' and crystalline oxides' values were calculated beforehand in our DFT code, with the same PAW files. A threshold shift is the vacuum step of a blank, which is the same stack with a layer of HfO₂, less this stack's. The learned potential is poor for open 4f shells, so it melted Y in place of Dy, and only the DFT relaxation tells the two apart. There Dy is trivalent, with its 4f electrons held in the core, so their levels are left out of the gap.", "check_against_measurements": "This method missed its check: for six elements, differences between mean shifts were 0.32 V off, where 0.25 was allowed and predicting no change gives 0.44. That supports a large change's direction, and not its size. The other quantities are unchecked. Measured with Dy alone, in other stacks: about −0.25 V from a 1 nm cap, of which an unknown share reached the interface (Van Elshocht et al., Journal of Vacuum Science and Technology B 27, 209, 2009).", "limits": "There is no silicon channel, gate metal or fixed charge, and the layer was put at the interface by hand. The potentials have no explicit long-range electrostatics. PET-MAD's energies favour large dipoles more than r²SCAN's do, so it probably exaggerates differences between layers. The slab's free faces can set its gap. The melt's height is fixed by an assumed volume for each oxide, which the added thickness mostly repeats.", "note": "This is one small glass. Its step scatters from glass to glass by 0.6 to 1.2 V, depending on the layer, so only the mean of many is a prediction. A state's shares are as our DFT code divides it among the atoms, and another division would give other shares.", "caution": "Some of these results are doubtful; see the notes after them.", "zero_of_the_shifts": "The blank only adds HfO₂ to HfO₂, which should shift nothing, yet its vacuum step lies 0.26 ± 0.05 V from that of the stack with no layer, for an unknown cause. So the zero of these shifts is unsure by about that much, and those from the blank were mostly more negative than the measured ones.", "threshold_shift_of_all_cells_V": {"mean": -0.388, "standard_error": 0.078, "cells": 128, "mean_from_the_stack_with_no_layer": -0.124}, "r2SCAN": {"vacuum_step_hafnia_less_silica_eV": -1.837, "slab_gap_eV": 3.833, "highest_filled_state_shares": {"O": 0.93, "Si": 0.07, "Hf": 0.0, "Dy": 0.0, "Mg": 0.0}, "lowest_empty_state_shares": {"O": 0.4, "Si": 0.0, "Hf": 0.59, "Dy": 0.0, "Mg": 0.01}, "threshold_shift_V": 0.83, "largest_force_left_eV_per_angstrom": 0.049, "dopants": {"Dy": {"effective_coordination_number": 5.18, "oxygen_bond_angstrom": 2.241, "share_of_its_oxygens_on_Si": 0.5, "share_of_its_oxygens_on_Hf": 0.55}, "Mg": {"effective_coordination_number": 3.98, "oxygen_bond_angstrom": 2.01, "share_of_its_oxygens_on_Si": 0.44, "share_of_its_oxygens_on_Hf": 0.5}}, "Si_O_Si_bridges": 39, "oxygens_on_one_Si": 17, "O_O_bonds": 0}, "structure_from_the_learned_potentials": {"cell_angstrom": [10.5, 10.5, 29.0], "elements": "O Si O Si O O O O O O Si O Si O O O O Si O Si O O O Si O O Si O O O O Si Si Si O O Si O Si O O O O O O O Si Si Si O Si O Si Si O Si O O O O Si O Si Si O O O O O O Si O O Hf O O Hf Hf Hf Hf O Hf O O Hf O Hf Hf Hf Hf O Hf O O O Hf O O Hf Hf O O O O O O O O O O O Hf Hf O O O O O Hf O Hf Hf O Hf Hf O O O Hf O O O O O O O Hf O O O O O O O Dy O O O Dy O O Dy O Mg Dy Mg Mg O O O Mg O", "tags": "011100111010010010100100011001100000111000110001110100000111101111111011211212222112122221111221122112222122121211212221211211122221121111121211111111111111111111", "positions_angstrom": [[3.092, 1.121, 7.782], [0.771, 9.394, 10.725], [5.392, 6.145, 9.822], [7.783, 7.75, 12.815], [2.183, 6.984, 5.99], [3.866, 6.94, 8.031], [1.843, 2.066, 9.966], [10.258, 8.34, 9.967], [3.857, 2.143, 11.738], [9.058, 6.115, 8.7], [5.654, 8.66, 14.592], [5.565, 9.463, 7.623], [1.804, 0.98, 8.747], [0.302, 5.938, 10.769], [3.583, 2.873, 5.968], [0.832, 9.074, 6.629], [0.3, 3.935, 8.819], [8.568, 6.41, 7.189], [1.76, 10.058, 9.601], [7.041, 9.083, 8.185], [3.903, 4.361, 8.265], [5.053, 10.109, 17.676], [1.005, 6.893, 8.302], [4.42, 4.039, 6.75], [9.868, 6.897, 6.3], [7.031, 6.984, 11.626], [8.308, 2.848, 12.21], [9.535, 0.22, 5.621], [8.294, 2.97, 8.25], [1.538, 1.524, 12.664], [4.707, 8.294, 11.244], [8.001, 0.454, 6.154], [0.483, 0.132, 6.356], [3.167, 1.306, 6.176], [6.786, 10.088, 5.416], [8.024, 4.979, 6.567], [1.722, 5.479, 11.374], [2.663, 1.314, 16.173], [8.742, 5.194, 14.208], [7.524, 7.674, 7.431], [7.779, 2.079, 5.975], [0.487, 0.898, 7.802], [6.83, 8.639, 9.709], [7.877, 6.63, 14.057], [7.997, 10.326, 7.683], [5.934, 3.531, 6.957], [3.774, 6.914, 6.387], [9.413, 3.509, 9.265], [2.32, 2.36, 11.489], [1.609, 8.754, 11.986], [7.532, 3.424, 6.899], [4.561, 7.499, 14.192], [3.947, 5.738, 9.138], [5.308, 9.598, 6.026], [4.627, 8.132, 5.675], [0.841, 7.464, 6.778], [4.285, 0.281, 5.609], [9.504, 2.044, 12.963], [4.791, 10.028, 14.694], [10.325, 0.072, 11.367], [0.063, 0.85, 12.768], [4.343, 5.45, 5.922], [10.376, 6.804, 9.455], [5.916, 7.535, 10.562], [8.888, 3.338, 10.754], [2.106, 6.244, 12.779], [1.734, 3.914, 11.909], [2.868, 5.744, 10.305], [2.424, 10.04, 17.968], [1.712, 0.873, 5.544], [1.555, 4.678, 18.623], [6.995, 1.993, 12.121], [3.713, 3.089, 21.578], [3.809, 6.632, 19.433], [5.01, 2.865, 17.54], [8.914, 8.335, 23.532], [8.288, 7.021, 16.208], [10.211, 3.084, 23.16], [2.299, 8.336, 22.059], [4.963, 3.084, 23.162], [6.434, 10.084, 21.77], [3.725, 2.926, 15.969], [2.498, 8.218, 19.85], [8.963, 6.583, 21.574], [6.21, 8.44, 18.169], [8.913, 1.337, 23.532], [10.21, 6.584, 23.16], [10.212, 10.083, 23.161], [7.548, 1.334, 22.056], [6.621, 1.299, 17.892], [7.826, 1.288, 19.88], [1.236, 1.249, 17.793], [2.743, 4.561, 15.304], [8.963, 10.083, 21.575], [3.665, 8.337, 23.536], [3.984, 2.978, 19.442], [6.802, 8.915, 13.45], [3.664, 4.841, 23.536], [2.298, 4.837, 22.061], [9.168, 10.099, 19.446], [7.967, 4.878, 19.934], [0.855, 4.834, 23.582], [3.664, 1.338, 23.535], [8.914, 4.836, 23.533], [1.186, 6.586, 21.771], [9.772, 6.88, 17.599], [8.964, 3.085, 21.574], [6.107, 8.334, 23.58], [10.331, 10.065, 17.644], [6.436, 3.084, 21.771], [4.556, 7.127, 17.6], [4.962, 10.084, 23.161], [9.317, 0.187, 15.893], [2.06, 8.251, 15.744], [6.106, 1.334, 23.583], [10.308, 5.597, 14.073], [1.185, 3.085, 21.773], [1.185, 10.086, 21.772], [7.549, 4.834, 22.057], [7.688, 9.942, 18.049], [2.298, 1.336, 22.061], [8.896, 6.74, 19.427], [7.672, 8.299, 19.897], [7.548, 8.335, 22.057], [3.833, 10.142, 19.446], [2.462, 4.82, 19.985], [5.131, 1.33, 19.569], [3.713, 10.086, 21.577], [4.962, 6.584, 23.16], [6.434, 6.584, 21.77], [3.714, 6.587, 21.576], [7.261, 6.601, 17.988], [5.006, 8.375, 19.754], [0.856, 8.335, 23.584], [7.647, 3.062, 18.058], [2.582, 1.374, 19.834], [9.035, 3.045, 19.474], [4.928, 4.845, 19.381], [10.328, 1.468, 19.332], [0.856, 1.334, 23.584], [10.497, 4.489, 18.947], [6.106, 4.833, 23.582], [10.197, 8.349, 19.697], [10.446, 1.75, 16.403], [1.083, 8.207, 17.954], [9.263, 8.199, 12.553], [4.904, 2.609, 14.553], [8.156, 4.176, 13.139], [0.392, 8.11, 13.865], [10.445, 10.431, 14.101], [2.113, 6.058, 17.915], [3.397, 6.588, 15.837], [2.263, 3.309, 17.998], [6.614, 4.704, 18.395], [5.274, 1.231, 13.047], [3.366, 7.793, 12.424], [1.464, 4.619, 13.865], [6.474, 8.194, 15.978], [7.538, 1.015, 16.093], [8.387, 5.046, 15.78], [3.429, 10.003, 16.168], [9.354, 8.575, 15.527]]}, "structure_after_r2SCAN": {"cell_angstrom": [10.5, 10.5, 29.0], "elements": "O Si O Si O O O O O O Si O Si O O O O Si O Si O O O Si O O Si O O O O Si Si Si O O Si O Si O O O O O O O Si Si Si O Si O Si Si O Si O O O O Si O Si Si O O O O O O Si O O Hf O O Hf Hf Hf Hf O Hf O O Hf O Hf Hf Hf Hf O Hf O O O Hf O O Hf Hf O O O O O O O O O O O Hf Hf O O O O O Hf O Hf Hf O Hf Hf O O O Hf O O O O O O O Hf O O O O O O O Dy O O O Dy O O Dy O Mg Dy Mg Mg O O O Mg O", "tags": "011100111010010010100100011001100000111000110001110100000111101111111011211212222112122221111221122112222122121211212221211211122221121111121211111111111111111111", "positions_angstrom": [[3.092, 1.121, 7.782], [0.77, 9.371, 10.664], [5.4, 6.128, 9.77], [7.731, 7.667, 12.691], [2.183, 6.984, 5.99], [3.866, 6.94, 8.031], [1.803, 2.05, 9.957], [10.237, 8.333, 9.926], [3.906, 2.006, 11.596], [9.058, 6.115, 8.7], [5.52, 8.445, 14.412], [5.565, 9.463, 7.623], [1.804, 0.98, 8.747], [0.305, 5.902, 10.737], [3.583, 2.873, 5.968], [0.832, 9.074, 6.629], [0.312, 3.914, 8.784], [8.568, 6.41, 7.189], [1.779, 10.039, 9.568], [7.041, 9.083, 8.185], [3.903, 4.361, 8.265], [4.844, 9.839, 17.448], [1.005, 6.893, 8.302], [4.42, 4.039, 6.75], [9.868, 6.897, 6.3], [7.009, 6.898, 11.499], [8.332, 2.62, 12.152], [9.535, 0.22, 5.621], [8.294, 2.97, 8.25], [1.607, 1.465, 12.664], [4.698, 8.29, 11.198], [8.001, 0.454, 6.154], [0.483, 0.132, 6.356], [3.167, 1.306, 6.176], [6.786, 10.088, 5.416], [8.024, 4.979, 6.567], [1.71, 5.422, 11.356], [2.414, 1.028, 15.95], [8.564, 5.005, 14.013], [7.524, 7.674, 7.431], [7.779, 2.079, 5.975], [0.487, 0.898, 7.802], [6.82, 8.66, 9.708], [7.776, 6.483, 13.867], [7.997, 10.326, 7.683], [5.934, 3.531, 6.957], [3.774, 6.914, 6.387], [9.462, 3.398, 9.245], [2.367, 2.288, 11.45], [1.587, 8.673, 11.902], [7.532, 3.424, 6.899], [4.482, 7.251, 13.995], [3.947, 5.738, 9.138], [5.308, 9.598, 6.026], [4.627, 8.132, 5.675], [0.841, 7.464, 6.778], [4.285, 0.281, 5.609], [9.606, 2.026, 12.997], [4.604, 9.775, 14.489], [10.361, 0.071, 11.322], [0.122, 0.786, 12.751], [4.343, 5.45, 5.922], [10.367, 6.789, 9.439], [5.896, 7.526, 10.495], [8.97, 3.087, 10.72], [1.989, 6.157, 12.802], [1.776, 3.842, 11.836], [2.905, 5.785, 10.358], [2.214, 9.756, 17.742], [1.712, 0.873, 5.544], [1.322, 4.4, 18.354], [7.126, 1.611, 12.1], [3.439, 2.805, 21.321], [3.555, 6.348, 19.169], [4.766, 2.53, 17.303], [8.64, 8.051, 23.276], [8.129, 6.811, 16.006], [9.936, 2.8, 22.904], [2.025, 8.053, 21.803], [4.688, 2.801, 22.905], [6.16, 9.801, 21.513], [3.52, 2.605, 15.714], [2.228, 7.908, 19.593], [8.689, 6.3, 21.318], [5.988, 8.168, 17.951], [8.639, 1.053, 23.275], [9.936, 6.3, 22.903], [9.938, 9.8, 22.904], [7.273, 1.05, 21.8], [6.397, 1.022, 17.632], [7.57, 1.017, 19.615], [1.033, 0.976, 17.606], [2.587, 4.27, 15.099], [8.688, 9.799, 21.318], [3.39, 8.053, 23.279], [3.747, 2.699, 19.193], [6.71, 8.794, 13.334], [3.39, 4.557, 23.28], [2.024, 4.554, 21.804], [8.946, 9.841, 19.21], [7.715, 4.598, 19.681], [0.581, 4.551, 23.326], [3.39, 1.054, 23.278], [8.64, 4.552, 23.276], [0.911, 6.302, 21.515], [9.577, 6.59, 17.394], [8.69, 2.801, 21.317], [5.833, 8.05, 23.324], [10.14, 9.815, 17.429], [6.162, 2.8, 21.515], [4.346, 6.834, 17.344], [4.688, 9.8, 22.905], [9.147, -0.033, 15.691], [1.915, 8.01, 15.529], [5.832, 1.05, 23.326], [10.133, 5.395, 13.903], [0.911, 2.801, 21.516], [0.911, 9.803, 21.516], [7.274, 4.55, 21.8], [7.484, 9.656, 17.815], [2.023, 1.052, 21.804], [8.655, 6.466, 19.192], [7.409, 8.01, 19.663], [7.273, 8.051, 21.801], [3.61, 9.87, 19.204], [2.205, 4.552, 19.73], [4.874, 1.048, 19.36], [3.439, 9.802, 21.32], [4.687, 6.3, 22.904], [6.16, 6.3, 21.513], [3.44, 6.304, 21.32], [7.054, 6.345, 17.747], [4.745, 8.09, 19.51], [0.582, 8.051, 23.328], [7.402, 2.793, 17.802], [2.322, 1.1, 19.576], [8.792, 2.772, 19.213], [4.687, 4.561, 19.118], [10.084, 1.189, 19.14], [0.582, 1.05, 23.328], [10.264, 4.195, 18.686], [5.832, 4.55, 23.326], [9.946, 8.084, 19.462], [10.189, 1.55, 16.278], [0.858, 7.934, 17.715], [9.19, 8.155, 12.435], [4.764, 2.24, 14.369], [7.969, 3.994, 12.942], [0.338, 7.923, 13.714], [10.439, 10.274, 14.003], [1.884, 5.776, 17.645], [3.225, 6.319, 15.552], [2.036, 3.033, 17.752], [6.386, 4.45, 18.127], [5.271, 0.914, 12.85], [3.314, 7.682, 12.294], [1.234, 4.348, 13.75], [6.319, 7.973, 15.789], [7.336, 0.742, 15.857], [8.163, 4.839, 15.567], [3.202, 9.728, 15.932], [9.245, 8.353, 15.35]]}, "notes_on_the_results": {"known_limit": "Where our DFT code holds a lanthanide's 4f shell in the core, it uses pslibrary's PAW files with an added f projector. That projector was set by agreement with VASP, so a repeat in VASP isn't wholly independent. "}, "run_times": ["melt and quench of 2 cells with the learned potential PET-MAD, 64 runs (162 atoms): 2,444 to 7,464 s each on 4 vCPUs (AMD EPYC, Intel Xeon).", "r²SCAN relaxation in our DFT code, 128 runs (162 atoms): 111 to 1,557 s each on 16 vCPUs (AMD EPYC, Intel Xeon).", "HSE06 single point in our DFT code, 4 runs (162 atoms): 434 to 1,188 s each on 16 vCPUs (AMD EPYC, Intel Xeon)."]}